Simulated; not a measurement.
{"formula": "Cu3AsS4", "space_group": "I-42m", "property": "point defect", "of": {"defect": "Si on As's site"}, "method": {"name": "HSE06 supercell at one k-point, with the atoms held where r²SCAN left them after a search in PBEsol, and corrected for its size", "program": "VASP 6.6.1, with our DFT code for the band gap and the permittivities, our DFT code for the step to the valence-band top, and pydefect 0.10.1 for the correction", "known_error": "Only two deep acceptors' levels were checked, which were 0.06 and 0.13 eV deeper than measured; those tests had no host whose gap r²SCAN closes. Any check of this hybrid's levels against measurement, here or in the notes, used r²SCAN's step from the supercell's highest filled level to the valence-band top. None was repeated with the hybrid's own step, which is used here. That step is calculated in our DFT code, and is taken to be the same in VASP."}, "notes": ["Only the nearest neighbours are listed, so longer bonds may be left out.", "The remaining notes are on the crystal's structure and ground state.", "r²SCAN puts Cu's and Ag's filled d levels too high, so such a compound's gap is typically 0.6 to 1.1 eV too narrow, and can close."], "caution": "Some of these results are doubtful; see the notes after them.", "values": {"host_band_gap_eV": 0.73, "stable_charges": [0, -1], "further_charges_may_be_stable": true, "transition_levels": [{"charges": "0/-1", "above_valence_band_eV": null, "below_conduction_band_eV": null}]}, "structure": {"cell": {"a": 5.259, "c": 10.481}, "sites": [["Cu", "2a", 0, 0, 0], ["Cu", "4d", 0, 0.5, 0.25], ["As", "2b", 0, 0, 0.5], ["S", "8i", 0.2531, 0.2531, 0.1258]], "relaxed_in": "r²SCAN", "starting_structure": "a calculated one from the Materials Cloud three-dimensional crystals database, as copied in the data set Massive Atomic Diversity"}, "ground_state": {"method": "r²SCAN", "program": "our DFT code", "energy_above_hull_meV_per_atom": 22, "magnetic_order": "none"}, "notes_on_the_results": {"notes": ["Charges from +1 to −1 were calculated, in a supercell of 48 atoms whose images lie 9.8 Å apart. There, at one mean-value k-point, away from Γ, VASP relaxed six defect structures with PBEsol, and then, with r²SCAN, the best at each charge that the defect held. A relaxation stops, often at its first step in the second functional, once it is predicted to gain under 4 meV more in the first or 8 meV in the second, and that gain is counted. One that runs out of steps may have up to 50 meV left. The size correction (after Kumagai and Oba) uses a static permittivity of 15.9 to 16.4 by axis, from our DFT code's perturbation theory with r²SCAN. That functional gives this crystal next to no gap, so the permittivity is a rough one, from a coarse k-mesh that avoids the points of high symmetry.", "VASP then ran HSE06 on two of the defect's structures and on the perfect cell, with the atoms held. Those are the states that were stable in r²SCAN or might become so, and the hybrid hasn't tested any other charge. The valence-band top is the perfect cell's highest level, moved by HSE06's own step from its k-point to the true top, and the gap of 0.7 eV is HSE06's by our DFT code. The step from the perfect cell's highest filled level to the valence-band top is 0.19 eV, by two HSE06 runs in our DFT code on r²SCAN's structures: the perfect supercell at its one k-point, and the crystal's own cell on a k-mesh. Having only one k-point shifts that level, usually downwards through the exact exchange, and counting the step from it cancels that error.", "As the Fermi level rises through the gap, the defect's charge goes from 0 to −1. (0/−1) isn't settled: at a charge of 0, not every starting structure settled in the search for a distortion that traps its hole. It isn't known whether the defect can turn positive.", "Counting from the valence-band top, the study from r²SCAN's energies, in the same gap, has (0/−1) not settled.", "At a charge of −1, it has 4 S at 2.16 Å, where As had 4 S at 2.26 Å.", "In HSE06 some of the charge is in a band at a charge of 0, so that state is left out.", "These further numbers aren't settled. A state at a charge of 0 isn't counted, since some of the charge is in a band. If it is counted, then by HSE06's own states, at 0 and −1, (0/−1) lies 0.10 eV above the valence-band top. The energy of so spread a hole depends on the cell. At its one k-point, the perfect crystal's highest filled level lies 0.19 eV below the valence-band top, and the hole gains up to 0.15 eV by exchange with itself."]}, "run_times": {"this_property": ["Our DFT code, r²SCAN single point, 2 runs (8 atoms): 7 s (75 k-points) and 11 s (245 k-points) on 4 vCPUs (AMD EPYC).", "Our DFT code, r²SCAN single point with band energies, 3 runs (8 atoms, 147 k-points): from 12 s (bands at 4 k-points) to 22 s (bands at 90 k-points) on 4 vCPUs (AMD EPYC), summing to 47 s.", "Our DFT code, r²SCAN single point with band energies (8 atoms, 147 k-points, bands at 463 k-points): 17 s on 16 vCPUs (AMD EPYC).", "Our DFT code, HSE06 single point with band energies, 2 runs (8 atoms, 5×5×5 k-mesh): 54 s (bands at 3 k-points) and 58 s (bands at 4 k-points) on 16 vCPUs (AMD EPYC).", "Our DFT code, HSE06 single point (8 atoms, 5×5×5 k-mesh): 28 s on 16 vCPUs (AMD EPYC).", "Our DFT code, r²SCAN DFPT permittivity and Born charges with their ground state (8 atoms, 75 k-points): 3.4 min on 4 vCPUs (AMD EPYC).", "Our DFT code, r²SCAN DFPT Γ-point phonons with their ground state (8 atoms, 75 k-points): 24 min on 4 vCPUs (AMD EPYC).", "pydefect, finite-size charge corrections, 6 runs: 2 to 4 s each on 4 vCPUs, summing to 16 s.", "Our DFT code, HSE06 single point of the perfect supercell for the step to the valence-band top (48 atoms, 1 k-point): 21 s on 16 vCPUs (Intel Xeon).", "Our DFT code, HSE06 single point with band edges for the step to the valence-band top (8 atoms, 180 k-points): 37 s on 16 vCPUs (Intel Xeon).", "Its runs, timed or not, include those on the perfect crystal, and the semilocal search for the defect's structures."]}}